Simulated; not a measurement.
{"fragment": "RhCp(CO)2", "formula": "RhC7H5O2", "covered_by": "O*, 14 in the cell, or 7.9 a nm²", "abbreviations": {"Cp": "cyclopentadienyl, C5H5"}, "face": "Rh(211)", "about": "Part of a network of reactions for the thermal atomic layer deposition of Rh on itself. The slab was cut from the crystal at rev-vdW-DF2's lattice (a = 3.811 Å), and is 8.4 Å thick, with its lowest 50% of atoms held. It has (111) terraces three atoms wide, between (100) steps. In rev-vdW-DF2's tests of this slab with Cl, CO and an adatom, a finer k-mesh than the energies' moved an energy of adsorption by up to 0.02 eV (1.3%), a wider cell (where the site was the same) by 0.006 eV (0.4%), and more held layers by 0.03 eV (1.7%), where the percentages are of those energies' mean size. The clean slab has no moment in rev-vdW-DF2, but r²SCAN+rVV10 has a magnetic state that is 2 meV an atom lower, which isn't used.", "method": "Plane-wave PAW DFT in our DFT code. rev-vdW-DF2 made the structures and vibrations, from starts that learned potentials proposed, and r²SCAN+rVV10, optB88-vdW and RPBE are single points on those structures. optB88-vdW is close kin to rev-vdW-DF2, so their agreement shows little. RPBE has no dispersion, so it binds large fragments too weakly, to the slab and to each other. A star marks what is adsorbed. Energies are electronic, with no zero-point energy unless they say so. PET-MAD ran with D3 dispersion. The slab is Rh120, with its lowest 60 atoms held, in a cell of 1.78 nm² by 27.5 Å, with a dipole correction. Its k-mesh is 2×2 shifted for structures and 2×2 shifted for energies, which are extrapolated from a Gaussian smearing of 0.2 eV. Each energy had a search for lower electronic states. rev-vdW-DF2's also tested for a magnet, and the other methods have spin only where it found one. In a bond or a structure the slab's atoms are marked (s) and the layer's (l), and z is from the slab's highest atom under the layer alone. Atoms count as bonded within 1.22 times the sum of their covalent radii plus 0.1 Å, and hollows of different stacking aren't told apart. Wavenumbers are with the slab held still, so by the reduced mass the stretch of a bond to one of its atoms is too low, by up to about half where that atom is much the lighter. The layer is held still too, so the stretch of a heavy atom's bond to one of its light atoms can be several times too low. The layer's copies are spectators, and whatever the equation names is added to them. Every structure has that same count, which stay whole on the slab but are arranged anew, and its energy is taken against the layer alone, as its own search arranged it, which needn't be the lowest way. What is added can squeeze the spectators into the rest of a small cell, which can cost more than on a wide face at this coverage. Only a metal atom that is added, bare or in a complex, may bond to spectators, and not if one of its ligands is their like. Any other bond to one counts as another species, and so as another step. Whether such a layer would form, or last at a process's temperature, isn't tested here.", "the_layer_alone_in_rev-vdW-DF2": {"copies_by_their_bonds": {"O to 3 Rh": 13, "O to 2 Rh": 1}}, "known_errors": ["Against 9 binding energies of H, O and small molecules on Ru, Rh and Ir, derived from measurements, the mean absolute error was 0.33 eV (29% of the mean size) in rev-vdW-DF2, 0.49 (43%) in r²SCAN+rVV10, 0.33 (29%) in optB88-vdW and 0.29 (25%) in RPBE. In rev-vdW-DF2, all of them were too strong. RPBE's error is mostly that of NH₃ and two alkanes, which it binds too weakly or not at all. In rev-vdW-DF2, 7 differences between them of over 0.2 eV (0.61 on average) were 25% off, and 100% had the right sign. So rev-vdW-DF2 missed our pass mark (0.2 eV and 25%, with differences under 50% off and 85% right in sign). Trends between faces are barely tested. No measured case had a halogen, a precursor or a large ligand, or was on Mo or a compound.", "In all 26 whole reactions that were checked against tabulated enthalpies (of metal halides, carbonyls and RuO₄), all four methods put the way from the gaseous precursor to the film too far uphill, by a mean 1.6 to 1.9 eV a molecule (47% to 57% of the mean size). Their spread doesn't show this error, and how it's shared among the steps is unknown.", "That check is of clean faces. Among spectators only two values were checked, water's binding among O on Ru and CO's barrier to burning among O on Rh (with 0.44 of a layer, against the measured 0.5), and the mean absolute error was 0.18 eV (20% of the mean size) in rev-vdW-DF2, 0.33 (37%) in r²SCAN+rVV10, 0.18 (21%) in optB88-vdW and 0.27 (30%) in RPBE. These are too few for a pass.", "A lower arrangement may exist. A fragment that is no step's reactant has seldom had such a start.", "Of 161 random states and tops on covered faces, a search twice as long from another seed found one lower by over 0.1 eV for 29 (18%), by 1.12 eV at most, and only a higher one for 25. It found one for 1 of the 2 that had none.", "In 14 random cases with no spin in the narrower cells, VASP's r²SCAN+rVV10 gave the saddles' heights over their two ends within 0.008 eV of this program's on average (1.0% of their mean size), and 0.04 eV at worst."], "search": "The learned potential PET-MAD relaxed 112 starts, and then 64 changes to the lowest. The starts brought the free molecule down onto the layer or into a hole in it, or took its poses from the clean face, so a lower form may lie behind a barrier. One more had DFT's state on the clean face, held while the spectators settled. Some were set aside, as two spectators came within bonding distance (1 start). Another learned potential relaxed the lowest again. DFT relaxed 6 of the proposed structures.", "reaction": "RhCp(CO)2(g) → RhCp(CO)2*", "its_energy_eV": {"covered": {"rev-vdW-DF2": -2.14, "r²SCAN+rVV10": -2.85, "optB88-vdW": -2.01, "RPBE": 0.44, "range": "3.29 eV, 177% of their mean size (0.84 eV without RPBE)", "signs": "differ, but only by RPBE's"}, "clean": {"rev-vdW-DF2": -4.8, "r²SCAN+rVV10": -5.38, "optB88-vdW": -4.64, "RPBE": -2.58}}, "rise_from_the_clean_face_eV": {"rev-vdW-DF2": 2.66, "r²SCAN+rVV10": 2.52, "optB88-vdW": 2.63, "RPBE": 3.01, "range": "0.49 eV, 18% of their mean size (0.14 eV without RPBE)", "signs": "agree"}, "entrance": "PET-MAD pressed the molecule through the layer onto the slab and lifted it off in several ways, and DFT relaxed only the highest point of the lowest one or two, with the height of its centre held and springs that keep its bonds from stretching far, which can raise it. A point whose layer then moved by over 0.8 Å is passed over, so the easiest way in may be lower. It lay 3.3 Å from the slab, and at -0.62 eV against the free molecule in rev-vdW-DF2. So no clear barrier over the gas was seen, but the potential may hide one further in. The layer moved by up to 0.3 Å in that relaxation, so a point further in may lie higher.", "in_rev-vdW-DF2": {"bonded": "Rh to 5 Rh; C to 1 Rh (×7)", "bonded_on_the_clean_face": "Rh to 5 Rh; C to 1 Rh (×7)", "bonds_to_the_slab_Å": {"Rh1–Rh(s)": [2.6, 2.63, 2.71, 2.73, 2.84], "C2–Rh(s)": [2.23], "C4–Rh(s)": [2.17], "C6–Rh(s)": [2.2], "C8–Rh(s)": [2.21], "C10–Rh(s)": [2.13], "C12–Rh(s)": [2.01], "C14–Rh(s)": [2.02]}, "own_bonds_Å": {"Rh1–C2": 2.31, "Rh1–H3": 1.87, "C2–H3": 1.16, "C2–C4": 1.5, "C4–C6": 1.43, "C6–C8": 1.46, "C2–C10": 1.49, "C8–C10": 1.43, "Rh1–C12": 2.01, "C12–O13": 1.17, "Rh1–C14": 1.96, "C14–O15": 1.18}, "bader_charge_e": -0.19, "bader_charges_e": {"Rh1": 0.27, "C2": -0.15, "C4": -0.08, "C6": -0.07, "C8": -0.06, "C10": -0.07, "C12": 0.86, "O13": -1.06, "C14": 0.86, "O15": -1.07}, "work_function_eV": {"the_layer_alone": 5.82, "with_it": 5.62}, "wavenumbers_cm-1": "44 66 76 117 125 146 179 195 203 224 306 317 355 365 379 387 398 414 504 567 583 754 763 782 813 862 876 897 917 995 1012 1046 1142 1199 1233 1320 1340 1367 1821 1848 2356 3088 3093 3103 3114", "to_the_nearest_spectators_Å": ["C14–O(l) 2.72", "C8–O(l) 3.02", "C12–O(l) 3.10"], "structure_Å": "Rh1 0.00 0.00 0.65; C2 2.19 0.27 1.35; H3 1.26 0.09 2.02; C4 3.25 -0.77 1.57; H5 2.99 -1.80 1.83; C6 4.47 -0.11 1.92; H7 5.34 -0.58 2.37; C8 4.22 1.33 1.96; H9 4.91 2.04 2.40; C10 2.84 1.57 1.67; H11 2.26 2.43 2.01; C12 -1.35 1.18 1.55; O13 -1.45 1.75 2.57; C14 -0.49 -1.75 1.40; O15 -0.15 -2.42 2.30; Rh(s) 0.22 -1.45 -1.79; Rh(s) -0.31 1.17 -1.77; Rh(s) 2.09 0.32 -0.87; Rh(s) -2.38 0.81 -0.14; Rh(s) -1.80 -1.90 -0.13; Rh(s) 4.45 -0.62 -0.22; Rh(s) 3.90 2.02 -0.12; O(l) -2.61 -3.38 0.87; O(l) 5.22 3.50 0.11; O(l) -4.18 0.34 0.59"}, "doubts": ["Some of these results are doubtful; see the notes after them."], "notes_on_the_results": {"doubts": ["RhCp(CO)2* has a ring that lies on the surface, and holds its Rh by only one carbon, so it's well on the way to splitting.", "RhCp(CO)2* on the clean face is 0.55 eV higher in rev-vdW-DF2 in the lowest pose found with no bond past the usual limit.", "On PET-MAD 20 of 112 starts of RhCp(CO)2* on the clean face broke up, so it may split as it lands. Its state is only the lowest that stayed whole."]}, "run_times": ["a search for a fragment's layers with the learned potential PET-MAD (160 atoms): 5,590 s on 16 vCPUs (Intel Xeon).", "anneals by molecular dynamics, and relaxations with a learned potential, and not DFT (134 atoms): 45 s on one shared H100.", "relaxations with a learned potential, and not DFT, 2 runs (134 to 149 atoms): 1 to 3 s each on one shared H100.", "rev-vdW-DF2 relaxation of a slab in our DFT code, 11 runs (134 to 149 atoms): 206 to 1,790 s each on 16 vCPUs (AMD EPYC, Intel Xeon).", "rev-vdW-DF2 single point on a slab in our DFT code, with a search for lower electronic states, 8 runs (134 to 149 atoms): 84 to 1,309 s each on 16 vCPUs (AMD EPYC, Intel Xeon).", "a search for a fragment's poses with the learned potential PET-MAD (135 atoms): 2,460 s on 16 vCPUs (AMD EPYC).", "a search for a fragment's poses among spectators with the learned potential PET-MAD (149 atoms): 2,529 s on 16 vCPUs (Intel Xeon).", "a search for spectators' places around a held fragment with the learned potential PET-MAD (149 atoms): 236 s on 16 vCPUs (AMD EPYC).", "r²SCAN+rVV10 single point on a slab in our DFT code, with a search for lower electronic states, 4 runs (134 to 149 atoms): 355 to 945 s each on 16 vCPUs (AMD EPYC, Intel Xeon).", "optB88-vdW single point on a slab in our DFT code, with a search for lower electronic states, 4 runs (134 to 149 atoms): 98 to 192 s each on 16 vCPUs (AMD EPYC, Intel Xeon).", "RPBE single point on a slab in our DFT code, with a search for lower electronic states, 4 runs (134 to 149 atoms): 69 to 168 s each on 16 vCPUs (AMD EPYC, Intel Xeon).", "rev-vdW-DF2 force constants of an adsorbate by finite differences in our DFT code, 3 runs (149 atoms): 2,034 to 2,675 s each on 16 vCPUs (AMD EPYC, Intel Xeon).", "rev-vdW-DF2 relaxation with a molecule's height held in our DFT code, with the learned potential PET-MAD choosing the steps, 2 runs (149 atoms): 799 to 1,151 s each on 16 vCPUs (AMD EPYC)."]}